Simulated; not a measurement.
{"formula": "KH3Se2O8", "space_group": "P2_1/c", "property": "orbital make-up of the electronic states", "method": {"name": "r²SCAN, with Löwdin's projections of the states", "program": "our DFT code", "known_error": "In our tests on 61 crystals, our DFT code and VASP agreed within 0.05 eV on a centre and 1 point on a share nine times in ten, but another choice of orbitals often changes a share by 10 to 60% of itself, and typically moves a centre by 0.1 eV, or by 0.3 for an early metal's d and 0.7 for a metal's p."}, "notes": ["Our DFT code projects the states on free atoms' orbitals, made orthogonal by Löwdin's method, and our own script averages over energy, so counts and shares are approximate.", "A shell's centre is the mean energy of the middle 80% of its filled states, over all its element's atoms, and its marks are the means around their 10% and 90% points. Its count includes its share of the bonds, so a formally empty shell has one too.", "Energies are from the valence-band top, and states are counted down to −12 eV, or −17 for K 3p. A shell may have gaps between its marks, so its centre is a mean and needn't be a level. Weight in a distant band can pull a mark far out, and the centre too.", "The shares of the highest filled and the lowest empty state are means over any states that are degenerate with them. Those within 0.3 eV can differ, since a flatter band nearby can outweigh that state.", "These states are calculated without spin–orbit coupling, which would split Se 4p.", "The remaining notes are on the crystal's structure and ground state.", "The gap in r²SCAN is typically 20 to 30% too narrow, by our tests."], "caution": "Some of these results are doubtful; see the notes after them.", "structure": {"cell": {"a": 7.87, "b": 11.998, "c": 8.688, "beta": 111.07}, "sites": [["K", "4e", 0.1343, 0.2473, 0.0471], ["H", "4e", 0.2288, 0.5744, 0.4996], ["H", "4e", 0.2602, 0.6254, 0.8465], ["H", "4e", 0.3504, 0.571, 0.2029], ["Se", "4e", 0.0564, 0.4996, 0.2549], ["Se", "4e", 0.4315, 0.7163, 0.0763], ["O", "4e", 0.0485, 0.62, 0.7645], ["O", "4e", 0.0697, 0.1095, 0.278], ["O", "4e", 0.192, 0.0041, 0.649], ["O", "4e", 0.1933, 0.4964, 0.4625], ["O", "4e", 0.2497, 0.7098, 0.5442], ["O", "4e", 0.3782, 0.2206, 0.8802], ["O", "4e", 0.3975, 0.6345, 0.9066], ["O", "4e", 0.46, 0.626, 0.2347]], "relaxed_in": "r²SCAN", "starting_structure": "a measured one from the Crystallography Open Database"}, "values": {"filled_shells": {"K 3p": {"electrons_per_atom": 6.0, "centre_eV": -10.11, "lower_mark_eV": -10.3, "upper_mark_eV": -9.9}, "H 1s": {"electrons_per_atom": 0.4, "centre_eV": -7.06, "lower_mark_eV": -10.3, "upper_mark_eV": -3.4}, "Se 4p": {"electrons_per_atom": 1.5, "centre_eV": -5.26, "lower_mark_eV": -7.6, "upper_mark_eV": -2.9}, "O 2p": {"electrons_per_atom": 4.9, "centre_eV": -2.24, "lower_mark_eV": -6.5, "upper_mark_eV": -0.4}}, "shares_within_0.3_eV_of_the_valence_band_top_percent": {"O 2p": 99, "the rest": 1}, "shares_within_0.3_eV_of_the_conduction_band_bottom_percent": {"O 2p": 36, "H 1s": 7, "the rest": 56}, "shares_of_the_highest_filled_state_percent": {"O 2p": 99, "the rest": 1}, "shares_of_the_lowest_empty_state_percent": {"O 2p": 33, "H 1s": 7, "the rest": 60}}, "ground_state": {"method": "r²SCAN", "program": "our DFT code", "energy_above_hull_meV_per_atom": 2, "magnetic_order": "none"}, "notes_on_the_results": {"notes": ["What a shell has below the lowest energy that is counted, as in the 2s bands of N, O and F, is left out, so its count can be short. That limit may run through a band here, so the marks and centres of H 1s may depend on it.", "The highest energy at which K 3p holds most of the states is −9.92 eV, and the next band begins 0.25 eV above that.", "The rest of the states lies in shells that aren't named, such as most elements' outer s, or in no orbital, as between the atoms. At the conduction-band bottom it is so large that the named shells are a poor description. Most metals' empty p shells aren't projected on, so their neighbours' counts and shares take in part of that weight."]}, "run_times": {"this_property": ["Our DFT code, r²SCAN single point with density of states (56 atoms, 36 k-points, 280-point k-mesh for the density of states): 2.7 min on 16 vCPUs (AMD EPYC)."]}}